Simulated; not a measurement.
{"formula": "TiFeRuRh", "space_group": "F-43m", "property": "plasma frequency and Fermi velocity", "method": {"name": "r²SCAN", "program": "The DFT code and BoltzTraP2 26.3.1", "known_error": "In our tests on 28 metals, its plasma frequencies missed the measured ones by 13% in the median and were mostly too high, most of all in the magnets Fe and FeSn, at 1.7 and 2.6 times the measured."}, "notes": ["BoltzTraP2 interpolated the bands from 328 irreducible k-points. The sums over the Fermi surface are at 300 K, without spin–orbit coupling. The plasma frequency is Drude's, unscreened. All electrons are taken to have one mean free path λ, which isn't calculated. Correlations that make electrons heavier are left out.", "These are the figures of the magnetic order that is given, and can change much with that order.", "The remaining notes are on the crystal's structure and ground state.", "r²SCAN puts the magnetic metals Cr, Fe and Co too low in energy beside many of their compounds, so one that has been made can seem unstable, most of all where that element is among its competing phases.", "r²SCAN can give a metal moments that are too large, or that the real one lacks, and can choose the wrong order."], "caution": "The crystal's structure or ground state is in some doubt; see the notes after the results.", "values": {"plasma_frequency_eV": 3.55, "rms_fermi_velocity_1e5_m_per_s": 5.4, "resistivity_times_mean_free_path_1e-16_ohm_m2": 21.9, "spin_polarisation_of_current_percent": -4}, "structure": {"cell": {"a": 6.059}, "sites": [["Ti", "4a", 0, 0, 0], ["Fe", "4b", 0.5, 0.5, 0.5], ["Ru", "4c", 0.25, 0.25, 0.25], ["Rh", "4d", 0.75, 0.75, 0.75]], "relaxed_in": "r²SCAN", "starting_structure": "a calculated one from the Alexandria database"}, "ground_state": {"method": "r²SCAN", "program": "dft", "energy_above_hull_meV_per_atom": 32, "magnetic_order": "ferromagnetic"}, "notes_on_the_results": {"notes": ["The mean plasma frequency is 2.46 eV for the majority spin and 2.55 eV for the minority spin, which add in squares. In these sums the two spins have 0.09 and 0.14 states per eV and atom, with root-mean-square velocities of 5.97 and 4.99 × 10⁵ m/s. With one relaxation time, the current's spin polarisation is 4%, in favour of the minority spin.", "The remaining notes are on the crystal's structure and ground state.", "The ground state leaves out spin–orbit coupling, which is strong on Ru, and can change or remove the moments, and with them the order and any gap."]}, "run_times": {"this_property": ["r²SCAN single point with band energies, 5 runs (4 atoms, 16×16×16 k-mesh, spin-polarised): from 35 s (bands at 56 k-points) to 60 s (bands at 320 k-points) on 4 vCPUs (Intel Xeon), summing to 4.0 min.", "BoltzTraP2, band interpolation and Boltzmann transport, 3 runs (4 atoms, 9 bands): from 9 s (120 irreducible k-points) to 11 s (328 irreducible k-points) on 4 vCPUs (AMD EPYC), summing to 30 s.", "Together these used 18 vCPU-minutes."]}}